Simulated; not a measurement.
{"series": "In on the Si site of amorphous SiO₂ in a stack of amorphous SiO₂ on amorphous InGaZnO₄, by its depth at interface 1, amorphous InGaZnO₄ under amorphous SiO₂", "what_changes": "its depth, and with it the local bonds and strain, and the potential of any built-in field, which in a glass is an accident of this small cell", "about": "These values are gathered from the members' own records, and the series may have further members that aren't given here. A pair of members is compared in the methods that have both. The methods disagree on it if two put it in opposite orders, each by more than any stated margin, and it's otherwise too close to tell if one is within that margin. Signs are counted likewise. A percentage is null where the mean size is within the margin. Agreement between methods doesn't show that they're right.", "quantities": [{"quantity": "the level +1/0, in eV over the valence edge of amorphous InGaZnO₄", "methods_and_checks": ["Plane-wave PAW DFT, with waves that fade out about a cutoff of 510 eV and end at 561, the one k-point (¼, ¼, ¼) and 0.01 eV of Gaussian smearing. The meta-GGA r²SCAN and the screened hybrid HSE06 each relaxed all the atoms, at a fixed lattice. Each cell is a periodic stack of 200 to 350 atoms or so, and a charge's images are corrected for in a model of layered dielectrics. Each charge has the lowest form that a search found near that site with the charge kept at the defect. Where a level lies outside the stack's gap, one of its charges is only metastable, and may lie several eV over a form that gives its carrier to the bands. A layer's band edges are calculated apart, in the same functional on a k-mesh, and lined up by the potential at its inner atoms. They are the bulk material's, and lack a thin layer's confinement, though a monolayer's are those of the lone sheet. A crystal's have r²SCAN's shift from spin–orbit coupling, which nothing else has, and a glass's lie in the tails of its bands. Against 10 measured levels of dangling bonds at Si and SiC under SiO₂, HSE06 was 0.58 eV off on average (28% of the gap). That failed our check, as it did no better between like cases than predicting no change. On Si its +1/0 levels were on average 0.31 eV too low (28%), and its 0/−1 levels 0.13 eV too high (12%). On SiC those of a C adatom over a second-layer C, which may not be the measured centre, were 2.01 eV too high (62%). Against 46 measured levels of main-group defects in bulk crystals, placed in the middle of such stacks' channels, HSE06 gave a value for 43, and was 0.13 eV off on average (7% of the gap). That missed our marks, but beat predicting no change between like cases. Against 24 measured levels of transition metals placed likewise, HSE06 was 0.18 eV off on average (13% of the gap). That passed our check. Against 9 measured levels in insulators, which are less surely assigned, HSE06 gave a value for 7, and was 0.54 eV off on average (8% of the insulator's calculated gap), mostly too low. That missed our marks, but beat predicting no change between like cases. Against 36 measured valence offsets at insulators, HSE06 was 0.73 eV off on average (36% of their size), mostly too low. That missed our marks, but beat predicting no change between like cases. HSE06's isotropic hyperfine couplings were a median of 22% from 9 measured ones. That missed our marks, but beat predicting no change between like cases."], "members": [{"member": "0.2 Å into the amorphous SiO₂ from interface 1, amorphous InGaZnO₄ under amorphous SiO₂ (at Si147, which was bonded to four O)", "note": "In HSE06's charge +1 the stack's own anions have bonded to each other (O127–O202), which takes two holes. A level that makes such a bond may be the stack's own, and the search reaches it beside only some defects. In a cell of twice the area, charge +1 didn't stay at the defect or gave no result, so it may be bound only by the small cell.", "HSE06": 0.26, "HISS": 0.54, "TASK": -0.76}, {"member": "1.4 Å into the amorphous SiO₂ from interface 1, amorphous InGaZnO₄ under amorphous SiO₂ (at Si151, which was bonded to four O)", "note": "In charge 0 the atoms ended in different forms in HSE06 and r²SCAN, so part of their difference is one of structure.", "HSE06": 0.37, "HISS": 0.71, "TASK": -0.06}, {"member": "2.1 Å into the amorphous SiO₂ from interface 1, amorphous InGaZnO₄ under amorphous SiO₂ (at Si149, which was bonded to four O)", "note": "In HSE06 these two charges are never the lowest together. In HSE06 these atoms have left their sites in the clean stack, by up to 1.7 Å: in charge +1, In246, In30 and O127; in charge −1, O127. The energies and levels of such a charge include that rearrangement. In HSE06's charge +1 the stack has rebonded well beyond the defect, and an atom over 5 Å away has moved by over 1 Å. Its energy and levels include that rearrangement. In HSE06's charge +1 the stack's own anions have bonded to each other (O194–O200), which takes two holes. A level that makes such a bond may be the stack's own, and the search reaches it beside only some defects. In a cell of twice the area, charge +1 relaxed to other bonds, which is part of its change there.", "HSE06": 1.42, "HISS": 1.69, "TASK": 0.11, "r²SCAN": 0.51}, {"member": "5.5 Å into the amorphous SiO₂ from interface 1, amorphous InGaZnO₄ under amorphous SiO₂ (at Si159, which was bonded to four O)", "note": "In HSE06's charge +1 the stack's own anions have bonded to each other (O77–O80), which takes two holes. A level that makes such a bond may be the stack's own, and the search reaches it beside only some defects.", "HSE06": 0.71, "HISS": 1.19, "TASK": -0.6}], "agreement": {"margin": 0.05, "HISS against HSE06": {"on_each_member's_sign": {"agree": 4, "disagree": 0}, "on_each_pair's_order": {"agree": 6, "disagree": 0}, "mean_difference": 0.343, "mean_absolute_difference_as_percent_of_the_mean_size": 49.6, "mean_absolute_difference_in_changes_between_members_as_percent_of_their_mean_size": 18.1}, "TASK against HSE06": {"on_each_member's_sign": {"agree": 1, "disagree": 3}, "on_each_pair's_order": {"agree": 5, "disagree": 1}, "mean_difference": -1.02, "mean_absolute_difference_as_percent_of_the_mean_size": 147.5, "mean_absolute_difference_in_changes_between_members_as_percent_of_their_mean_size": 76.7}}}, {"quantity": "the level 0/−1, in eV over the valence edge of amorphous InGaZnO₄", "methods_and_checks": ["Plane-wave PAW DFT, with waves that fade out about a cutoff of 510 eV and end at 561, the one k-point (¼, ¼, ¼) and 0.01 eV of Gaussian smearing. The meta-GGA r²SCAN and the screened hybrid HSE06 each relaxed all the atoms, at a fixed lattice. Each cell is a periodic stack of 200 to 350 atoms or so, and a charge's images are corrected for in a model of layered dielectrics. Each charge has the lowest form that a search found near that site with the charge kept at the defect. Where a level lies outside the stack's gap, one of its charges is only metastable, and may lie several eV over a form that gives its carrier to the bands. A layer's band edges are calculated apart, in the same functional on a k-mesh, and lined up by the potential at its inner atoms. They are the bulk material's, and lack a thin layer's confinement, though a monolayer's are those of the lone sheet. A crystal's have r²SCAN's shift from spin–orbit coupling, which nothing else has, and a glass's lie in the tails of its bands. Against 10 measured levels of dangling bonds at Si and SiC under SiO₂, HSE06 was 0.58 eV off on average (28% of the gap). That failed our check, as it did no better between like cases than predicting no change. On Si its +1/0 levels were on average 0.31 eV too low (28%), and its 0/−1 levels 0.13 eV too high (12%). On SiC those of a C adatom over a second-layer C, which may not be the measured centre, were 2.01 eV too high (62%). Against 46 measured levels of main-group defects in bulk crystals, placed in the middle of such stacks' channels, HSE06 gave a value for 43, and was 0.13 eV off on average (7% of the gap). That missed our marks, but beat predicting no change between like cases. Against 24 measured levels of transition metals placed likewise, HSE06 was 0.18 eV off on average (13% of the gap). That passed our check. Against 9 measured levels in insulators, which are less surely assigned, HSE06 gave a value for 7, and was 0.54 eV off on average (8% of the insulator's calculated gap), mostly too low. That missed our marks, but beat predicting no change between like cases. Against 36 measured valence offsets at insulators, HSE06 was 0.73 eV off on average (36% of their size), mostly too low. That missed our marks, but beat predicting no change between like cases. HSE06's isotropic hyperfine couplings were a median of 22% from 9 measured ones. That missed our marks, but beat predicting no change between like cases."], "members": [{"member": "0.2 Å into the amorphous SiO₂ from interface 1, amorphous InGaZnO₄ under amorphous SiO₂ (at Si147, which was bonded to four O)", "note": "In HSE06's charge +1 the stack's own anions have bonded to each other (O127–O202), which takes two holes. A level that makes such a bond may be the stack's own, and the search reaches it beside only some defects. In a cell of twice the area, charge +1 didn't stay at the defect or gave no result, so it may be bound only by the small cell.", "HSE06": 1.12, "HISS": 1.52, "TASK": 0.2, "r²SCAN": 0.36}, {"member": "1.4 Å into the amorphous SiO₂ from interface 1, amorphous InGaZnO₄ under amorphous SiO₂ (at Si151, which was bonded to four O)", "note": "In charge 0 the atoms ended in different forms in HSE06 and r²SCAN, so part of their difference is one of structure.", "HSE06": 0.68, "HISS": 0.99, "TASK": -0.26, "r²SCAN": 0.0}, {"member": "2.1 Å into the amorphous SiO₂ from interface 1, amorphous InGaZnO₄ under amorphous SiO₂ (at Si149, which was bonded to four O)", "note": "In HSE06 these two charges are never the lowest together. In HSE06 these atoms have left their sites in the clean stack, by up to 1.7 Å: in charge +1, In246, In30 and O127; in charge −1, O127. The energies and levels of such a charge include that rearrangement. In HSE06's charge +1 the stack has rebonded well beyond the defect, and an atom over 5 Å away has moved by over 1 Å. Its energy and levels include that rearrangement. In HSE06's charge +1 the stack's own anions have bonded to each other (O194–O200), which takes two holes. A level that makes such a bond may be the stack's own, and the search reaches it beside only some defects. In a cell of twice the area, charge +1 relaxed to other bonds, which is part of its change there.", "HSE06": 1.31, "HISS": 1.83, "TASK": 0.4, "r²SCAN": 0.5}, {"member": "5.5 Å into the amorphous SiO₂ from interface 1, amorphous InGaZnO₄ under amorphous SiO₂ (at Si159, which was bonded to four O)", "note": "In HSE06's charge +1 the stack's own anions have bonded to each other (O77–O80), which takes two holes. A level that makes such a bond may be the stack's own, and the search reaches it beside only some defects.", "HSE06": 0.93, "HISS": 1.33, "TASK": -0.09, "r²SCAN": 0.21}], "agreement": {"margin": 0.05, "HISS against HSE06": {"on_each_member's_sign": {"agree": 4, "disagree": 0}, "on_each_pair's_order": {"agree": 6, "disagree": 0}, "mean_difference": 0.407, "mean_absolute_difference_as_percent_of_the_mean_size": 40.3, "mean_absolute_difference_in_changes_between_members_as_percent_of_their_mean_size": 30.3}, "TASK against HSE06": {"on_each_member's_sign": {"agree": 2, "disagree": 2}, "on_each_pair's_order": {"agree": 6, "disagree": 0}, "mean_difference": -0.948, "mean_absolute_difference_as_percent_of_the_mean_size": 93.8, "mean_absolute_difference_in_changes_between_members_as_percent_of_their_mean_size": 16.8}, "r²SCAN against HSE06": {"on_each_member's_sign": {"agree": 3, "disagree": 0, "too_close_to_tell": 1}, "on_each_pair's_order": {"agree": 6, "disagree": 0}, "mean_difference": -0.743, "mean_absolute_difference_as_percent_of_the_mean_size": 73.5, "mean_absolute_difference_in_changes_between_members_as_percent_of_their_mean_size": 20.7}}}, {"quantity": "the formation energy of charge +1, in eV, with atoms exchanged with their elements and the Fermi level at the valence edge of amorphous InGaZnO₄", "methods_and_checks": ["Plane-wave PAW DFT, with waves that fade out about a cutoff of 510 eV and end at 561, the one k-point (¼, ¼, ¼) and 0.01 eV of Gaussian smearing. The meta-GGA r²SCAN and the screened hybrid HSE06 each relaxed all the atoms, at a fixed lattice. Each cell is a periodic stack of 200 to 350 atoms or so, and a charge's images are corrected for in a model of layered dielectrics. Each charge has the lowest form that a search found near that site with the charge kept at the defect. Where a level lies outside the stack's gap, one of its charges is only metastable, and may lie several eV over a form that gives its carrier to the bands. A layer's band edges are calculated apart, in the same functional on a k-mesh, and lined up by the potential at its inner atoms. They are the bulk material's, and lack a thin layer's confinement, though a monolayer's are those of the lone sheet. A crystal's have r²SCAN's shift from spin–orbit coupling, which nothing else has, and a glass's lie in the tails of its bands. Against 10 measured levels of dangling bonds at Si and SiC under SiO₂, HSE06 was 0.58 eV off on average (28% of the gap). That failed our check, as it did no better between like cases than predicting no change. On Si its +1/0 levels were on average 0.31 eV too low (28%), and its 0/−1 levels 0.13 eV too high (12%). On SiC those of a C adatom over a second-layer C, which may not be the measured centre, were 2.01 eV too high (62%). Against 46 measured levels of main-group defects in bulk crystals, placed in the middle of such stacks' channels, HSE06 gave a value for 43, and was 0.13 eV off on average (7% of the gap). That missed our marks, but beat predicting no change between like cases. Against 24 measured levels of transition metals placed likewise, HSE06 was 0.18 eV off on average (13% of the gap). That passed our check. Against 9 measured levels in insulators, which are less surely assigned, HSE06 gave a value for 7, and was 0.54 eV off on average (8% of the insulator's calculated gap), mostly too low. That missed our marks, but beat predicting no change between like cases. Against 36 measured valence offsets at insulators, HSE06 was 0.73 eV off on average (36% of their size), mostly too low. That missed our marks, but beat predicting no change between like cases. HSE06's isotropic hyperfine couplings were a median of 22% from 9 measured ones. That missed our marks, but beat predicting no change between like cases."], "members": [{"member": "0.2 Å into the amorphous SiO₂ from interface 1, amorphous InGaZnO₄ under amorphous SiO₂ (at Si147, which was bonded to four O)", "note": "In HSE06's charge +1 the stack's own anions have bonded to each other (O127–O202), which takes two holes. A level that makes such a bond may be the stack's own, and the search reaches it beside only some defects. In a cell of twice the area, charge +1 didn't stay at the defect or gave no result, so it may be bound only by the small cell.", "HSE06": 6.18, "HISS": 6.17}, {"member": "1.4 Å into the amorphous SiO₂ from interface 1, amorphous InGaZnO₄ under amorphous SiO₂ (at Si151, which was bonded to four O)", "note": "In charge 0 the atoms ended in different forms in HSE06 and r²SCAN, so part of their difference is one of structure.", "HSE06": 7.22, "HISS": 7.25}, {"member": "2.1 Å into the amorphous SiO₂ from interface 1, amorphous InGaZnO₄ under amorphous SiO₂ (at Si149, which was bonded to four O)", "note": "In HSE06 these atoms have left their sites in the clean stack, by up to 1.7 Å: in charge +1, In246, In30 and O127; in charge −1, O127. The energies and levels of such a charge include that rearrangement. In HSE06's charge +1 the stack has rebonded well beyond the defect, and an atom over 5 Å away has moved by over 1 Å. Its energy and levels include that rearrangement. In HSE06's charge +1 the stack's own anions have bonded to each other (O194–O200), which takes two holes. A level that makes such a bond may be the stack's own, and the search reaches it beside only some defects. In a cell of twice the area, charge +1 relaxed to other bonds, which is part of its change there.", "HSE06": 6.03, "HISS": 5.93, "r²SCAN": 6.61}, {"member": "5.5 Å into the amorphous SiO₂ from interface 1, amorphous InGaZnO₄ under amorphous SiO₂ (at Si159, which was bonded to four O)", "note": "In HSE06's charge +1 the stack's own anions have bonded to each other (O77–O80), which takes two holes. A level that makes such a bond may be the stack's own, and the search reaches it beside only some defects.", "HSE06": 7.48, "HISS": 7.43}], "agreement": {"margin": 0.05, "all methods": {"on_each_member's_sign": {"agree": 4, "disagree": 0}, "on_each_pair's_order": {"agree": 6, "disagree": 0}}, "HISS against HSE06": {"on_each_member's_sign": {"agree": 4, "disagree": 0}, "on_each_pair's_order": {"agree": 6, "disagree": 0}, "mean_difference": -0.0325, "mean_absolute_difference_as_percent_of_the_mean_size": 0.7, "mean_absolute_difference_in_changes_between_members_as_percent_of_their_mean_size": 8.0}}}, {"quantity": "the formation energy of charge 0, in eV, with atoms exchanged with their elements", "methods_and_checks": ["Plane-wave PAW DFT, with waves that fade out about a cutoff of 510 eV and end at 561, the one k-point (¼, ¼, ¼) and 0.01 eV of Gaussian smearing. The meta-GGA r²SCAN and the screened hybrid HSE06 each relaxed all the atoms, at a fixed lattice. Each cell is a periodic stack of 200 to 350 atoms or so, and a charge's images are corrected for in a model of layered dielectrics. Each charge has the lowest form that a search found near that site with the charge kept at the defect. Where a level lies outside the stack's gap, one of its charges is only metastable, and may lie several eV over a form that gives its carrier to the bands. A layer's band edges are calculated apart, in the same functional on a k-mesh, and lined up by the potential at its inner atoms. They are the bulk material's, and lack a thin layer's confinement, though a monolayer's are those of the lone sheet. A crystal's have r²SCAN's shift from spin–orbit coupling, which nothing else has, and a glass's lie in the tails of its bands. Against 10 measured levels of dangling bonds at Si and SiC under SiO₂, HSE06 was 0.58 eV off on average (28% of the gap). That failed our check, as it did no better between like cases than predicting no change. On Si its +1/0 levels were on average 0.31 eV too low (28%), and its 0/−1 levels 0.13 eV too high (12%). On SiC those of a C adatom over a second-layer C, which may not be the measured centre, were 2.01 eV too high (62%). Against 46 measured levels of main-group defects in bulk crystals, placed in the middle of such stacks' channels, HSE06 gave a value for 43, and was 0.13 eV off on average (7% of the gap). That missed our marks, but beat predicting no change between like cases. Against 24 measured levels of transition metals placed likewise, HSE06 was 0.18 eV off on average (13% of the gap). That passed our check. Against 9 measured levels in insulators, which are less surely assigned, HSE06 gave a value for 7, and was 0.54 eV off on average (8% of the insulator's calculated gap), mostly too low. That missed our marks, but beat predicting no change between like cases. Against 36 measured valence offsets at insulators, HSE06 was 0.73 eV off on average (36% of their size), mostly too low. That missed our marks, but beat predicting no change between like cases. HSE06's isotropic hyperfine couplings were a median of 22% from 9 measured ones. That missed our marks, but beat predicting no change between like cases."], "members": [{"member": "0.2 Å into the amorphous SiO₂ from interface 1, amorphous InGaZnO₄ under amorphous SiO₂ (at Si147, which was bonded to four O)", "note": "In HSE06's charge +1 the stack's own anions have bonded to each other (O127–O202), which takes two holes. A level that makes such a bond may be the stack's own, and the search reaches it beside only some defects. In a cell of twice the area, charge +1 didn't stay at the defect or gave no result, so it may be bound only by the small cell.", "HSE06": 6.44, "HISS": 6.71, "r²SCAN": 6.02}, {"member": "1.4 Å into the amorphous SiO₂ from interface 1, amorphous InGaZnO₄ under amorphous SiO₂ (at Si151, which was bonded to four O)", "note": "In charge 0 the atoms ended in different forms in HSE06 and r²SCAN, so part of their difference is one of structure.", "HSE06": 7.6, "HISS": 7.97, "r²SCAN": 7.12}, {"member": "2.1 Å into the amorphous SiO₂ from interface 1, amorphous InGaZnO₄ under amorphous SiO₂ (at Si149, which was bonded to four O)", "note": "In HSE06 these atoms have left their sites in the clean stack, by up to 1.7 Å: in charge +1, In246, In30 and O127; in charge −1, O127. The energies and levels of such a charge include that rearrangement. In HSE06's charge +1 the stack has rebonded well beyond the defect, and an atom over 5 Å away has moved by over 1 Å. Its energy and levels include that rearrangement. In HSE06's charge +1 the stack's own anions have bonded to each other (O194–O200), which takes two holes. A level that makes such a bond may be the stack's own, and the search reaches it beside only some defects. In a cell of twice the area, charge +1 relaxed to other bonds, which is part of its change there.", "HSE06": 7.44, "HISS": 7.62, "r²SCAN": 7.12}, {"member": "5.5 Å into the amorphous SiO₂ from interface 1, amorphous InGaZnO₄ under amorphous SiO₂ (at Si159, which was bonded to four O)", "note": "In HSE06's charge +1 the stack's own anions have bonded to each other (O77–O80), which takes two holes. A level that makes such a bond may be the stack's own, and the search reaches it beside only some defects.", "HSE06": 8.19, "HISS": 8.62, "r²SCAN": 7.79}], "agreement": {"margin": 0.05, "all methods": {"on_each_member's_sign": {"agree": 4, "disagree": 0}, "on_each_pair's_order": {"agree": 5, "disagree": 0, "too_close_to_tell": 1}}, "HISS against HSE06": {"on_each_member's_sign": {"agree": 4, "disagree": 0}, "on_each_pair's_order": {"agree": 6, "disagree": 0}, "mean_difference": 0.312, "mean_absolute_difference_as_percent_of_the_mean_size": 4.2, "mean_absolute_difference_in_changes_between_members_as_percent_of_their_mean_size": 15.7}, "r²SCAN against HSE06": {"on_each_member's_sign": {"agree": 4, "disagree": 0}, "on_each_pair's_order": {"agree": 5, "disagree": 0, "too_close_to_tell": 1}, "mean_difference": -0.405, "mean_absolute_difference_as_percent_of_the_mean_size": 5.5, "mean_absolute_difference_in_changes_between_members_as_percent_of_their_mean_size": 9.2}}}, {"quantity": "the formation energy of charge −1, in eV, with atoms exchanged with their elements and the Fermi level at the valence edge of amorphous InGaZnO₄", "methods_and_checks": ["Plane-wave PAW DFT, with waves that fade out about a cutoff of 510 eV and end at 561, the one k-point (¼, ¼, ¼) and 0.01 eV of Gaussian smearing. The meta-GGA r²SCAN and the screened hybrid HSE06 each relaxed all the atoms, at a fixed lattice. Each cell is a periodic stack of 200 to 350 atoms or so, and a charge's images are corrected for in a model of layered dielectrics. Each charge has the lowest form that a search found near that site with the charge kept at the defect. Where a level lies outside the stack's gap, one of its charges is only metastable, and may lie several eV over a form that gives its carrier to the bands. A layer's band edges are calculated apart, in the same functional on a k-mesh, and lined up by the potential at its inner atoms. They are the bulk material's, and lack a thin layer's confinement, though a monolayer's are those of the lone sheet. A crystal's have r²SCAN's shift from spin–orbit coupling, which nothing else has, and a glass's lie in the tails of its bands. Against 10 measured levels of dangling bonds at Si and SiC under SiO₂, HSE06 was 0.58 eV off on average (28% of the gap). That failed our check, as it did no better between like cases than predicting no change. On Si its +1/0 levels were on average 0.31 eV too low (28%), and its 0/−1 levels 0.13 eV too high (12%). On SiC those of a C adatom over a second-layer C, which may not be the measured centre, were 2.01 eV too high (62%). Against 46 measured levels of main-group defects in bulk crystals, placed in the middle of such stacks' channels, HSE06 gave a value for 43, and was 0.13 eV off on average (7% of the gap). That missed our marks, but beat predicting no change between like cases. Against 24 measured levels of transition metals placed likewise, HSE06 was 0.18 eV off on average (13% of the gap). That passed our check. Against 9 measured levels in insulators, which are less surely assigned, HSE06 gave a value for 7, and was 0.54 eV off on average (8% of the insulator's calculated gap), mostly too low. That missed our marks, but beat predicting no change between like cases. Against 36 measured valence offsets at insulators, HSE06 was 0.73 eV off on average (36% of their size), mostly too low. That missed our marks, but beat predicting no change between like cases. HSE06's isotropic hyperfine couplings were a median of 22% from 9 measured ones. That missed our marks, but beat predicting no change between like cases."], "members": [{"member": "0.2 Å into the amorphous SiO₂ from interface 1, amorphous InGaZnO₄ under amorphous SiO₂ (at Si147, which was bonded to four O)", "note": "In HSE06's charge +1 the stack's own anions have bonded to each other (O127–O202), which takes two holes. A level that makes such a bond may be the stack's own, and the search reaches it beside only some defects. In a cell of twice the area, charge +1 didn't stay at the defect or gave no result, so it may be bound only by the small cell.", "HSE06": 7.56, "HISS": 8.23, "r²SCAN": 6.37}, {"member": "1.4 Å into the amorphous SiO₂ from interface 1, amorphous InGaZnO₄ under amorphous SiO₂ (at Si151, which was bonded to four O)", "note": "In charge 0 the atoms ended in different forms in HSE06 and r²SCAN, so part of their difference is one of structure.", "HSE06": 8.28, "HISS": 8.96, "r²SCAN": 7.12}, {"member": "2.1 Å into the amorphous SiO₂ from interface 1, amorphous InGaZnO₄ under amorphous SiO₂ (at Si149, which was bonded to four O)", "note": "In HSE06 these atoms have left their sites in the clean stack, by up to 1.7 Å: in charge +1, In246, In30 and O127; in charge −1, O127. The energies and levels of such a charge include that rearrangement. In HSE06's charge +1 the stack has rebonded well beyond the defect, and an atom over 5 Å away has moved by over 1 Å. Its energy and levels include that rearrangement. In HSE06's charge +1 the stack's own anions have bonded to each other (O194–O200), which takes two holes. A level that makes such a bond may be the stack's own, and the search reaches it beside only some defects. In a cell of twice the area, charge +1 relaxed to other bonds, which is part of its change there.", "HSE06": 8.75, "HISS": 9.45, "r²SCAN": 7.62}, {"member": "5.5 Å into the amorphous SiO₂ from interface 1, amorphous InGaZnO₄ under amorphous SiO₂ (at Si159, which was bonded to four O)", "note": "In HSE06's charge +1 the stack's own anions have bonded to each other (O77–O80), which takes two holes. A level that makes such a bond may be the stack's own, and the search reaches it beside only some defects.", "HSE06": 9.12, "HISS": 9.95, "r²SCAN": 8.01}], "agreement": {"margin": 0.05, "all methods": {"on_each_member's_sign": {"agree": 4, "disagree": 0}, "on_each_pair's_order": {"agree": 6, "disagree": 0}}, "HISS against HSE06": {"on_each_member's_sign": {"agree": 4, "disagree": 0}, "on_each_pair's_order": {"agree": 6, "disagree": 0}, "mean_difference": 0.72, "mean_absolute_difference_as_percent_of_the_mean_size": 8.5, "mean_absolute_difference_in_changes_between_members_as_percent_of_their_mean_size": 9.7}, "r²SCAN against HSE06": {"on_each_member's_sign": {"agree": 4, "disagree": 0}, "on_each_pair's_order": {"agree": 6, "disagree": 0}, "mean_difference": -1.15, "mean_absolute_difference_as_percent_of_the_mean_size": 13.6, "mean_absolute_difference_in_changes_between_members_as_percent_of_their_mean_size": 5.2}}}]}